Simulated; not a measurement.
{"formula": "Sr2GaNbO6", "space_group": "Fm-3m", "property": "relaxed structure and formation energy", "method": {"name": "r²SCAN", "program": "dft", "known_error": "On oxides and halides in our tests, it missed measured formation enthalpies by 0.07 eV per atom and volumes by 1% on average. Its competing phases and elements may have used any of our builds. Put on one zero, their energies agreed within 0.13 meV per atom in nine of ten, but about one magnetic run in fifty ended in another state."}, "notes": ["A learned potential took the relaxation's first steps, and DFT finished it. No distortion of lower symmetry was looked for, except any that an order of spins or orbitals brings, so the crystal may be unstable against one.", "The hull is built from a list of measured and predicted phases of these elements, in the same method. Most of those were relaxed by a learned potential and then loosely by DFT, which in a few left the potential's cell as it was.", "In our tests the cohesive energies of 22 transition metals missed by 0.4 eV per atom on average, and a compound carries its elements' errors in proportion.", "The relaxed crystal is itself among the listed phases, one from the Materials Project.", "In a wide-gap oxide of Ti, V, Nb, Ta, Mo or W, the gap in r²SCAN is typically 0 to 15% below the measured edge of absorption, by our tests."], "values": {"formation_energy_eV_per_atom": -2.973, "energy_above_hull_meV_per_atom": 0, "cohesive_energy_eV_per_atom": 5.96, "band_gap_eV": 3.81, "gap_is_direct": true, "least_direct_gap_eV": 3.81, "density_g_per_cm3": 5.86, "volume_Å3_per_atom": 12.29, "magnetic_order": "none", "dimensions_of_bonding": 3, "is_polar": false, "nearest_neighbours_Å": {"Ga–O": 1.97, "Nb–O": 1.98, "Sr–O": 2.79}, "neighbours": {"Sr": "12 O at 2.79 Å [SrO₁₂ cuboctahedron]", "Ga": "6 O at 1.97 Å [GaO₆ octahedron]", "Nb": "6 O at 1.98 Å [NbO₆ octahedron]", "O": "1 Ga at 1.97 Å, 1 Nb at 1.98 Å (Ga–O–Nb 180°) and 4 Sr at 2.79 Å"}, "shortest_distances_of_other_pairs_Å": {"Sr–Ga": 3.42, "Sr–Nb": 3.42, "Sr–Sr": 3.95, "Ga–Nb": 3.95}, "lowest_mixture_of_other_formulas": [{"formula": "Sr5Nb4O15", "space_group": "P-3c1", "share_of_atoms": 0.6, "formation_energy_eV_per_atom": -3.215, "structure_is_from": "the Materials Project"}, {"formula": "Sr3Ga4O9", "space_group": "P-1", "share_of_atoms": 0.4, "formation_energy_eV_per_atom": -2.548, "structure_is_from": "the Materials Project"}], "energy_above_that_mixture_meV_per_atom": -25}, "measured": ["Measured on Sr2GaNbO6 (I4/m): band gap 3.8 eV (powder, diffuse reflectance)."], "structure": {"cell": {"a": 7.893}, "sites": [["Sr", "8c", 0.25, 0.25, 0.25], ["Ga", "4a", 0, 0, 0], ["Nb", "4b", 0.5, 0.5, 0.5], ["O", "24e", 0.2497, 0, 0]], "relaxed_in": "r²SCAN", "before_relaxation": {"source": "a calculated one from the Materials Project", "space_group": "Fm-3m", "cell": {"a": 8}, "sites": [["Sr", "8c", 0.25, 0.25, 0.25], ["Ga", "4a", 0, 0, 0], ["Nb", "4b", 0.5, 0.5, 0.5], ["O", "24e", 0.2492, 0, 0]]}}, "notes_on_the_results": {"notes": ["Through its 12 O, Sr shares faces with 6 Sr, 4 Ga and 4 Nb, and corners with 12 Sr. Through its 6 O, Ga shares faces with 8 Sr, and corners with 6 Nb. Through its 6 O, Nb shares faces with 8 Sr, and corners with 6 Ga.", "The formation energy is relative to fcc Sr (ferromagnetic in r²SCAN, unlike the real metal; the moments lower that metal by about 8 meV per Sr atom), α-Ga, bcc Nb and O₂ molecules.", "Another structure of this formula, one from our own calculations in space group R-3, lies 2 meV per atom below the crystal, which counts as a tie, and has nearly the same volume.", "No moments survive from a start with parallel spins.", "The band gap is direct, at Γ."]}, "run_times": {"relaxation_and_ground_state": ["The learned potential PET-MAD, first guess at the structure, which DFT may not use (10 atoms): 15 s on 4 vCPUs (AMD EPYC).", "r²SCAN single point, 2 runs (10 atoms): 5 s (7×7×7 k-mesh) and 7 s (4×4×4 k-mesh, spin-polarised) on 4 vCPUs (AMD EPYC).", "r²SCAN relaxation (10 atoms, 4×4×4 k-mesh, 5 steps): 8 s on 4 vCPUs (AMD EPYC).", "r²SCAN single point with band energies, 2 runs (10 atoms, 4×4×4 k-mesh): 5 s (bands at 2 k-points) and 8 s (bands at 32 k-points) on 4 vCPUs (AMD EPYC).", "Together these used 3.2 vCPU-minutes."]}}